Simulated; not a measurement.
{"formula": "Fe2CoIr5", "space_group": "I4/mmm", "property": "Mössbauer parameters", "of": {"nucleus": "193Ir"}, "method": {"name": "r²SCAN", "program": "dft", "known_error": "These runs use the DFT code's usual PAW data, as the ground state did."}, "notes": ["The hyperfine field rests on the calculated magnetic order, leaves out its orbital and dipolar parts, which can be as large, and isn't given as a value. It has hardly been tested at this nucleus, and may be several times off.", "Spin–orbit coupling is left out, which can move the gradients at and beside Ir. In our tests it moved some heavy elements' by next to nothing, and Bi's in Bi₂Se₃ by over half.", "The gradients are those of the magnetic state, whose order, uneven filling of the orbitals or slight distortion can give a site a gradient or an asymmetry that the structure's symmetry forbids.", "The remaining notes are on the crystal's structure and ground state.", "r²SCAN puts the magnetic metals Cr, Fe and Co too low in energy beside many of their compounds, so one that has been made can seem unstable, most of all where that element is among its competing phases.", "r²SCAN can give a metal moments that are too large, or that the real one lacks, and can choose the wrong order."], "structure": {"cell": {"a": 5.385, "c": 7.411}, "sites": [["Fe", "4c", 0, 0.5, 0], ["Co", "2a", 0, 0, 0], ["Ir", "2b", 0, 0, 0.5], ["Ir", "8f", 0.25, 0.25, 0.25]], "relaxed_in": "r²SCAN", "starting_structure": "a calculated one from the Alexandria database"}, "values": {"sites": {"Ir1": {"isomer_shift_mm_per_s": 0.7, "quadrupole_splitting_mm_per_s": -0.87, "Vzz_1e21_V_per_m2": -5.65, "asymmetry": 0, "Vzz_axis": "along c", "contact_hyperfine_field_T": null}, "Ir2": {"isomer_shift_mm_per_s": 0.51, "quadrupole_splitting_mm_per_s": 1.23, "Vzz_1e21_V_per_m2": 7.52, "asymmetry": 0.6, "Vzz_axis": "at 29° to its shortest bond (to Co)", "contact_hyperfine_field_T": null}}, "mean_isomer_shift_mm_per_s": 0.54}, "ground_state": {"method": "r²SCAN", "program": "dft", "energy_above_hull_meV_per_atom": 51, "magnetic_order": "antiferromagnetic"}, "notes_on_the_results": {"notes": ["The parameters are for atoms at rest. Velocities are for the γ ray of 73 keV. The splitting has the sign of eQVzz, for the ground level's tabulated quadrupole moment Q of +751 mb (Stone, IAEA, INDC(NDS)-0833, 2021). A site's number counts its element's sites in the structure's order.", "At Ir1 the calculation gives a contact hyperfine field of size 16.3 T.", "At Ir2 the calculation gives a contact hyperfine field of zero.", "By Löwdin's projections in the DFT code, Ir1's d orbitals hold 7.91 electrons, and dxy + dx²−y² − (dxz + dyz)/2 − dz² is +0.11, with z along the axis of Vzz; Ir2's d orbitals hold 8.01 electrons, and dxy + dx²−y² − (dxz + dyz)/2 − dz² is −0.13, with z along the axis of Vzz. These counts move charge from anions to cations, so they compare only between sites with like neighbours, and to about 0.03 electron. A positive imbalance makes Vzz more positive, but uneven p orbitals, which aren't counted, often outweigh it.", "The isomer shift is against Ir metal, from the density at the nucleus by a straight line that is fitted to the measured shifts of 7 sites. So few sites make the known error itself unsure, and five of them are complex ions, which we calculated in salts of our own choice."]}, "run_times": {"this_property": ["r²SCAN single point with electric field gradients (16 atoms, 864 k-points, spin-polarised): 93 s on 16 vCPUs (Intel Xeon).", "r²SCAN single point with electric field gradients on a coarser k-mesh as a check (16 atoms, 400 k-points, spin-polarised): 2.2 min on 4 vCPUs (Intel Xeon).", "r²SCAN single point (16 atoms, 400 k-points, spin-polarised): 32 s on 16 vCPUs (AMD EPYC).", "Together these used 42 vCPU-minutes."]}}